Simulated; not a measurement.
{"formula": "Zn0.857Pb0.143Se", "space_group": "F-43m", "property": "random alloy", "of": {"alloy": "Zn1-xPbxSe", "x": 0.143}, "method": {"name": "r²SCAN on a special quasirandom cell of 70 atoms, at 0 K and without the entropy of mixing; the gap is HSE06's without spin–orbit coupling, self-consistent on one k-point, plus what a dense mesh adds in the end members, and with degenerate band edges averaged", "program": "The DFT code, and icet 4.0 for the arrangement", "known_error": "In our tests on 14 alloys of tetrahedral semiconductors, the gap (with spin–orbit coupling, where that was calculated) was on average 0.2 eV narrower than the measured one (mostly at low temperature)."}, "notes": ["The distances are means over each shared site's 4 nearest atoms in the structure that is given, and leave out any bond that the cell has formed since.", "The formation energy is relative to hcp Zn, fcc Pb and trigonal Se.", "Our list of phases has no other structure of this formula, so none was compared."], "caution": "Some of these results are doubtful; see the notes after them.", "values": {"band_gap_eV": 1.87, "band_gap_with_spin_orbit_eV": null, "gap_type": null, "bowing_at_this_x_eV": null, "end_members_gaps_in_this_structure_eV": {"ZnSe": 2.42, "PbSe": 1.06}, "mixing_energy_meV_per_atom": 39.2, "interaction_parameter_eV_per_shared_site": 0.64, "formation_energy_eV_per_atom": -0.751, "density_g_per_cm3": 5.62, "volume_Å3_per_atom": 24.33, "volume_above_vegards_law_percent": -1.9, "mean_lengths_of_the_given_structures_bonds_Å": {"Zn–Se": 2.47, "Pb–Se": 2.91}}, "structure": {"cell": {"a": 5.797}, "sites": [[{"Zn": 0.857, "Pb": 0.143}, "4a", 0, 0, 0], ["Se", "4c", 0.25, 0.25, 0.25]], "relaxed_in": "r²SCAN", "starting_structure": "one between the relaxed ZnSe and PbSe, both begun in the structure of ZnSe, which is a measured one from the Crystallography Open Database"}, "ground_state": {"method": "r²SCAN", "program": "dft", "energy_above_hull_meV_per_atom": 74}, "notes_on_the_results": {"notes": ["The cell didn't keep the structure that is given, since its atoms moved up to 1.3 Å from their sites, so its values are those of a distorted form.", "The valence top has only 3% of its weight at Γ. So the gap is neither direct nor indirect, and may be that of an impurity level within ZnSe's gap.", "The gap with spin–orbit coupling has no value, since the valence top's levels lie 0.31 eV apart in this cell, and the coupling moves them differently. Taken as it stands, the coupling's change of −0.13 eV would give 1.74 eV.", "The bowing has no value, since a band edge is unlike the end members'. Taken as they stand, the gaps would give 6.99 eV.", "That figure is of the gap at Γ, which is 2.42 eV in ZnSe and 4.56 in PbSe.", "Among measured and predicted phases the hull is of ZnSe (F-43m) and PbSe (Fm-3m), and lies 35 meV per atom below the end members in this structure, from which the mixing energy is taken.", "The structure is the supercell's average, in ZnSe's symmetry, and the atoms lie up to 1.35 Å from its sites. A learned potential took the relaxation's first steps, and DFT finished it."]}, "run_times": {"this_property": ["r²SCAN single point, 6 runs (2 atoms): from 5 s (6×6×6 k-mesh, spin-polarised) to 12 s (280 k-points) on 4 vCPUs, summing to 45 s.", "r²SCAN relaxation, 5 runs (2 atoms): from 4 s (6×6×6 k-mesh, 4 steps) to 11 s (8×8×8 k-mesh, 3 steps) on 4 vCPUs, summing to 36 s.", "r²SCAN relaxation (70 atoms, 2×2×2 k-mesh, 6 steps): 2.3 min on 16 vCPUs (AMD EPYC).", "r²SCAN single point with band energies, 7 runs (2 atoms): from 4 s (6×6×6 k-mesh, bands at 51 k-points) to 8 s (7×7×7 k-mesh, bands at 68 k-points) on 4 vCPUs, summing to 39 s.", "r²SCAN single point with band energies (70 atoms, 1 k-point, bands at 1 k-point): 18 s on 16 vCPUs (AMD EPYC).", "The learned potential PET-MAD, first guess at the structure, which DFT may not use (2 atoms): 10 s on 4 vCPUs (AMD EPYC).", "The learned potential PET-MAD, relaxations of the shaken end members, with the choice of their supercell (70 atoms): 2.0 min on 4 vCPUs (Intel Xeon).", "HSE06 single point with band energies, 4 runs (2 atoms, bands at 3 k-points): from 9 s to 14 s (both of those: 35 k-points) on 16 vCPUs (AMD EPYC), summing to 48 s.", "icet and the learned potential PET-MAD, search for a special quasirandom structure, and its relaxation to start DFT from (70 atoms): 77 s on 4 vCPUs (Intel Xeon).", "r²SCAN+SOC single point with band energies, 2 runs (2 atoms, 35 k-points, bands at 3 k-points): 8 to 13 s each on 4 vCPUs (AMD EPYC).", "r²SCAN+SOC single point with band energies (70 atoms, 1 k-point, bands at 1 k-point): 76 s on 16 vCPUs (AMD EPYC).", "HSE06 single point with unfolded bands (70 atoms, 1 k-point, bands at 1 k-point): 19 min on 16 vCPUs (AMD EPYC).", "Together these used 6.6 vCPU-hours.", "Its runs, timed or not, include those on its pure end members."]}}